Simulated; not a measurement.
{"formula": "Ag4HfTe4", "space_group": "I-42m", "property": "refractive index and optical absorption", "method": {"name": "r²SCAN+rVV10 by independent particles, moved to HSE06's gap, without excitons, local fields, phonons or spin–orbit coupling", "program": "dft", "known_error": "In our tests on 54 crystals with direct gaps over 1.2 eV, it missed the refractive index measured below the gap by 3% on average, while Abbe numbers were about a quarter too high, and absorption near the edge was often only half the measured."}, "notes": ["If p, d or f levels of Te form a band edge, spin–orbit coupling mixes them, which can shrink the spread between polarisations.", "The onsets share the error of HSE06's gap. In our tests on nine compounds of Cu with an early transition metal, HSE06 was usually too wide, by 0.3 eV on average, and in two such oxides of Ag it was within 0.25.", "The remaining notes are on the crystal's structure and ground state.", "r²SCAN+rVV10 puts Cu's and Ag's filled d levels too high, so such a compound's gap is typically 0.6 to 1.1 eV too narrow, and can close.", "With spin–orbit coupling a gap in r²SCAN+rVV10 is usually too narrow, so it needn't be nearer the real one than the gap without."], "caution": "Some of these results are doubtful; see the notes after them.", "values": {"refractive_index_at_long_wavelengths": 2.81, "electronic_permittivity": 7.91, "refractive_index_at_589_nm": 3.2, "refractive_index_at_589_nm_by_polarisation": {"across c": 3.19, "along c": 3.21}, "birefringence_at_long_wavelengths": 0.006, "birefringence_at_589_nm": 0.021, "abbe_number": null, "onset_of_direct_absorption_at_1_per_μm_eV": 2.53, "onset_above_band_gap_eV": 0.22, "onset_of_direct_absorption_at_10_per_μm_eV": 2.84, "direct_absorption_at_589_nm_per_μm": 0, "efficiency_of_an_ideal_solar_cell_0.5_μm_thick_by_direct_absorption_percent": 10.5}, "structure": {"cell": {"a": 6.438, "c": 12.875}, "sites": [["Ag", "4c", 0, 0.5, 0], ["Ag", "4e", 0, 0, 0.2443], ["Hf", "2a", 0, 0, 0], ["Te", "8i", 0.2494, 0.2494, 0.1236]], "relaxed_in": "r²SCAN+rVV10", "starting_structure": "a calculated one from the Alexandria database"}, "ground_state": {"method": "r²SCAN+rVV10", "program": "dft", "energy_above_hull_meV_per_atom": 60, "magnetic_order": "none"}, "notes_on_the_results": {"notes": ["Every transition is moved up by 0.52 eV, which makes the least direct gap 2.53 eV, as in HSE06. The band gap in HSE06 is 2.32 eV, and without phonons nothing is absorbed between the two.", "The transition across r²SCAN+rVV10's least direct gap, at Γ, is allowed: its Kane energy 2|p|²/m is 3.75 eV, as a mean over polarisations (5.6 across c and 0.00 along c). That is summed over the 2 transitions within about 0.03 eV of the lowest.", "Some polarisation reaches 1 per μm at 2.53 eV, and at 2.64 eV all of them do, a spread of 0.11 eV. By axis, it is first reached at 2.53 eV across c and 2.64 eV along c.", "Up to 10 eV, the mean ε₂, smoothed, has peaks of 13 at 3.2 eV and 12 at 4.1 eV.", "The mean index rises by 0.5664 from 656 to 486 nm, for an Abbe number of 3.9, which doesn't count, since the crystal absorbs at or near those wavelengths.", "Sunlight (AM1.5G) offers 8.7 mA/cm² above the band gap of 2.32 eV, of which a film 500 nm thick on a mirror, with no reflection at its front, absorbs 5.7 by direct transitions. With only the radiative loss of a perfect absorber with that gap, a film's efficiency would be 10.5%.", "Spin–orbit coupling, which is left out, narrows the least direct gap by 0.10 eV, and may move the onsets by as much."]}, "run_times": {"this_property": ["HSE06 single point with band energies (9 atoms, 32 k-points, bands at 8 k-points): 51 s on 16 vCPUs (AMD EPYC).", "r²SCAN+rVV10 single point with independent-particle optics, 2 runs (9 atoms, 75 k-points): 50 s (1 k-point for the optics, 23 empty bands) and 4.7 min (53 empty bands) on 4 vCPUs (AMD EPYC).", "Together these used 36 vCPU-minutes."]}}